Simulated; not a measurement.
{"formula": "C14H16N2O2S", "space_group": "P-1", "property": "relaxed structure and formation energy", "method": {"name": "r²SCAN+rVV10", "program": "dft", "known_error": "On molecular and organic crystals with hydrogen in our tests, none with a Hubbard U, it put 14 formation energies 0.1 eV per atom below their measured enthalpies, and made volumes 5% too small, on average. Its competing phases and elements may have used any of our builds. Put on one zero, their energies agreed within 0.13 meV per atom in nine of ten, but about one magnetic run in fifty ended in another state."}, "notes": ["The hull is built from a list of measured and predicted phases of these elements, in the same method. Most of those were relaxed by a learned potential and then loosely by DFT, which in a few left the potential's cell as it was.", "The formation energy leaves out zero-point energy, which matters with so much hydrogen, and in our tests those of compounds rich in N–H bonds lay 0.06 to 0.19 eV per atom below their measured enthalpies.", "The cohesive energy is relative to free atoms, and not to free molecules.", "An organic compound can lie far above the hull and still keep, since its bonds change only over high barriers.", "The groups are judged by their atoms' distances, and leave out bonds to metals.", "A label such as C1 counts that element's sites, in the structure's order.", "The formation energy is relative to graphite, H₂ molecules, O₂ molecules, N₂ molecules and orthorhombic S₈.", "Our list of phases has no other structure of this formula, so none was compared.", "In a crystal of molecules, the gap in r²SCAN+rVV10 was typically 35 to 45% narrower than by G₀W₀ in our tests."], "structure": {"cell": {"a": 7.231, "b": 9.194, "c": 10.946, "alpha": 67.81, "beta": 89.51, "gamma": 69.67}, "sites": [["C", "2i", 0.0022, 0.215, 0.0857], ["C", "2i", 0.061, 0.2033, 0.9673], ["C", "2i", 0.0962, 0.083, 0.2074], ["C", "2i", 0.1811, 0.551, 0.6944], ["C", "2i", 0.2148, 0.0594, 0.9712], ["C", "2i", 0.2507, 0.9373, 0.212], ["C", "2i", 0.3092, 0.9274, 0.093], ["C", "2i", 0.3283, 0.1858, 0.5982], ["C", "2i", 0.3238, 0.4073, 0.6685], ["C", "2i", 0.3497, 0.3477, 0.2157], ["C", "2i", 0.3538, 0.7941, 0.347], ["C", "2i", 0.3636, 0.5401, 0.3101], ["C", "2i", 0.4673, 0.2732, 0.1252], ["C", "2i", 0.4773, 0.6325, 0.3338], ["H", "2i", -0.0147, 0.3043, 0.8721], ["H", "2i", 0.0493, 0.0923, 0.2994], ["H", "2i", 0.1198, 0.6736, 0.917], ["H", "2i", 0.0306, 0.5851, 0.6491], ["H", "2i", 0.1821, 0.5124, 0.8022], ["H", "2i", 0.0865, 0.338, 0.6464], ["H", "2i", 0.197, 0.4313, 0.1694], ["H", "2i", 0.238, 0.7742, 0.409], ["H", "2i", 0.2224, 0.6613, 0.6579], ["H", "2i", 0.26, 0.0486, 0.8794], ["H", "2i", 0.3436, 0.2508, 0.3102], ["H", "2i", 0.3999, 0.1949, 0.1033], ["H", "2i", 0.3796, 0.8058, 0.8269], ["H", "2i", 0.4285, 0.8153, 0.0947], ["H", "2i", 0.4106, 0.9284, 0.4555], ["H", "2i", 0.4695, 0.3727, 0.0312], ["O", "2i", 0.1977, 0.5535, 0.3428], ["O", "2i", 0.4514, 0.4453, 0.2431], ["N", "2i", 0.2363, 0.3055, 0.6468], ["N", "2i", 0.4809, 0.8428, 0.4152], ["S", "2i", 0.1986, 0.0872, 0.5554]], "relaxed_in": "r²SCAN+rVV10", "before_relaxation": {"source": "a measured one from the Crystallography Open Database", "space_group": "P-1", "cell": {"a": 7.373, "b": 9.5, "c": 11.059, "alpha": 69.78, "beta": 89.91, "gamma": 69.89}, "sites": [["C", "2i", 0.0093, 0.1961, 0.0956], ["C", "2i", 0.0696, 0.1866, 0.9796], ["C", "2i", 0.0989, 0.0719, 0.2105], ["C", "2i", 0.1911, 0.5436, 0.6875], ["C", "2i", 0.2205, 0.0537, 0.9795], ["C", "2i", 0.2531, 0.9355, 0.2129], ["C", "2i", 0.3115, 0.93, 0.0948], ["C", "2i", 0.3322, 0.1845, 0.598], ["C", "2i", 0.3328, 0.3996, 0.6688], ["C", "2i", 0.3424, 0.3609, 0.217], ["C", "2i", 0.3527, 0.8008, 0.3425], ["C", "2i", 0.3563, 0.554, 0.3061], ["C", "2i", 0.46, 0.2801, 0.1358], ["C", "2i", 0.4731, 0.6433, 0.3289], ["H", "2i", 0.0077, 0.2706, 0.9016], ["H", "2i", 0.056, 0.0788, 0.2882], ["H", "2i", 0.0925, 0.7129, 0.9042], ["H", "2i", 0.0973, 0.6072, 0.6109], ["H", "2i", 0.1254, 0.5094, 0.7608], ["H", "2i", 0.1278, 0.3152, 0.663], ["H", "2i", 0.2129, 0.4303, 0.171], ["H", "2i", 0.2516, 0.7826, 0.3968], ["H", "2i", 0.2592, 0.6069, 0.7029], ["H", "2i", 0.2615, 0.0472, 0.9014], ["H", "2i", 0.3301, 0.282, 0.297], ["H", "2i", 0.3974, 0.2171, 0.1138], ["H", "2i", 0.413, 0.7891, 0.817], ["H", "2i", 0.4147, 0.8404, 0.0938], ["H", "2i", 0.4266, 0.9038, 0.4571], ["H", "2i", 0.4726, 0.3595, 0.0577], ["O", "2i", 0.1944, 0.5717, 0.3362], ["O", "2i", 0.4443, 0.4559, 0.245], ["N", "2i", 0.2451, 0.301, 0.6457], ["N", "2i", 0.479, 0.8495, 0.4096], ["S", "2i", 0.2034, 0.0943, 0.5488]]}}, "values": {"formation_energy_eV_per_atom": -0.175, "energy_above_hull_meV_per_atom": 163, "cohesive_energy_eV_per_atom": 4.85, "band_gap_eV": 2.98, "gap_is_direct": false, "least_direct_gap_eV": 3.07, "density_g_per_cm3": 1.47, "volume_Å3_per_atom": 8.93, "magnetic_order": "none", "covalent_groups_of_non_metals_per_formula_unit": {"C14H16N2O2S": 1}, "dimensions_of_bonding": 0, "is_polar": false, "nearest_neighbours_Å": {"H–N": 1.02, "C–H": 1.08, "C–O": 1.23, "C–N": 1.33, "C–C": 1.36, "C–S": 1.68}, "neighbours": {"C1, C2, C3, C5 and C7": "1 H at 1.08 Å and 2 C at 1.39 to 1.40 Å (C–C–C 120 to 121°)", "C4 and C13": "3 H at 1.09 Å and 1 C at 1.49 to 1.51 Å", "C6 and C14": "3 C at 1.36 to 1.53 Å", "C8": "2 N at 1.33 and 1.37 Å (116° apart) and 1 S at 1.68 Å", "C9": "2 C at 1.36 and 1.49 Å and 1 N at 1.38 Å", "C10": "2 H at 1.09 Å (108° apart), 1 O at 1.45 Å and 1 C at 1.51 Å (O–C–C 106°)", "C11": "1 H at 1.09 Å, 1 N at 1.47 Å and 2 C at 1.50 and 1.53 Å", "C12": "2 O at 1.23 and 1.34 Å and 1 C at 1.46 Å", "H1, H2, H3, H4, H5, H7, H8, H9, H10, H11, H12, H13, H14 and H16": "1 C at 1.08 to 1.09 Å", "H6": "1 N at 1.02 Å, facing 1 O at 1.97 Å (N–H···O 166°)", "H15": "1 N at 1.03 Å, facing 1 S at 2.30 Å (N–H···S 166°)", "O1": "1 C at 1.23 Å", "O2": "2 C at 1.34 and 1.45 Å (118° apart)", "N1 and N2": "1 H at 1.02 to 1.03 Å and 2 C at 1.33 to 1.47 Å (C–N–C 124°)", "S": "1 C at 1.68 Å"}, "lowest_mixture_of_other_formulas": [{"formula": "C", "share_of_atoms": 0.371}, {"formula": "(NH4)2S", "space_group": "Fm-3m", "share_of_atoms": 0.314, "formation_energy_eV_per_atom": -0.377, "structure_is_from": "OQMD"}, {"formula": "H2O", "space_group": "R-3", "share_of_atoms": 0.171, "formation_energy_eV_per_atom": -1.067, "structure_is_from": "the Materials Project"}, {"formula": "CH4", "space_group": "I-43m", "share_of_atoms": 0.143, "formation_energy_eV_per_atom": -0.258, "structure_is_from": "the Materials Project"}], "energy_above_that_mixture_meV_per_atom": 163}, "measured": ["Measured at an unlisted temperature: a = 7.373 Å, b = 9.500 Å, c = 11.059 Å, α = 69.78°, β = 89.91° and γ = 69.89° (Qin et al., Acta Crystallographica E, 2006; COD 2210869). The relaxed volume is 7.5% smaller. In the measured cell, the relaxed fractional coordinates put every atom but H within 0.17 Å of its measured place, and every H within 0.69 Å. A measured place of H is often rough, above all where it was found with X-rays, which hardly see H and put it too near the atom that it is bonded to."], "notes_on_the_results": {"notes": ["DFT reaches this structure both by itself and after a learned potential has taken the relaxation's first steps. No distortion of lower symmetry was looked for, except any that an order of spins or orbitals brings, so the crystal may be unstable against one.", "Its volume ends 8% smaller than in the measured structure from which it began. The calculation leaves out thermal and zero-point expansion.", "The strongest bonds, judged by their lengths, form separate C₁₄H₁₆O₂N₂S groups, and the shortest contact between those is H–O at 1.97 Å. Between atoms other than H it is O–N at 2.97 Å.", "No moments survive from a start with parallel spins.", "The band gap is indirect, from a point near k = (0.43, 0.53, −0.08) to the zone-boundary point k = (0, 0, 0.5). The least direct gap lies at a point near k = (0.2, 0.13, 0.5). Here k is in the reciprocal axes of the conventional cell."]}, "run_times": {"relaxation_and_ground_state": ["The learned potential PET-MAD, first guess at the structure, which DFT may not use (70 atoms): 55 s on 4 vCPUs (AMD EPYC).", "r²SCAN+rVV10 single point, 2 runs (70 atoms, 18 k-points, spin-polarised): 10 to 26 s each on 16 vCPUs.", "r²SCAN+rVV10 relaxation, 5 runs (70 atoms): from 12 s (24 k-points, 2 steps) to 51 s (64 k-points, 2 steps) on 16 vCPUs (Intel Xeon), summing to 2.4 min.", "r²SCAN+rVV10 single point with band energies, 2 runs (70 atoms, 24 k-points): 21 s (bands at 53 k-points) and 27 s (bands at 93 k-points) on 16 vCPUs (Intel Xeon).", "Together these used 65 vCPU-minutes."]}}